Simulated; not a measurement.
{"molecule": "WO(NH2)2", "what": "How diamidooxotungsten ionises, takes up an electron and breaks into ions, in the gas", "formula": "H4N2OW", "ligands": {"NH2": "amido"}, "about": "Each species is calculated as one molecule in vacuum, in its lowest form found. Molecules are chosen to fill series, and some have never been made.", "series": ["The ions of MO(NH2)2, in the gas", "The ions of W(O)X2, in the gas", "The ions of WOₙ(NH2)2, in the gas", "The ions of WO(NH2)ₙ, in the gas", "Ions by the loss of O from MO(NH2)2, in the gas", "Ions by the loss of O from W(O)X2, in the gas", "Ions by the loss of O from WO(NH2)ₙ, in the gas", "Ions by the loss of NH2 from MO(NH2)2, in the gas", "Ions by the loss of X from W(O)X2, in the gas", "Ions by the loss of NH2 from WOₙ(NH2)2, in the gas"], "method": {"program": "PySCF 2.15.1, with density fitting. Our own code converges most of its orbitals, by direct minimisation, moves the atoms, and does some of its sums in a faster order.", "structures": "Relaxed in ωB97X-D3(BJ) and def2-TZVP (def2-SVP on C and H past 12 atoms), with core potentials beyond Kr, and with diffuse s and p functions for an anion. Differences of its forces gave the harmonic vibrations. Hirshfeld's charges and spins rest on spherical, spin-restricted Hartree–Fock atoms in their ground configurations, with fractional fillings.", "search": "A neutral's shapes, conformers and spins were searched with the learned potential OrbMol-v2, and then with DFT. Each ion was relaxed in its likely spins, first in def2-SVP, from the neutral's structure, from forms that the potential proposed and, with up to 8 atoms, from stretched and bent ones. It's the lowest form that any start reached, even if its bonds changed. Other isomers weren't searched for, and may lie lower.", "energies": "Differences of single points on those structures, with all electrons and scalar relativity (X2C), in x2c-TZVPPall with diffuse s, p and d functions (on H, x2c-TZVPall with a diffuse s). Each electronic state is the lowest found in ωB97X-D3(BJ), and the other methods start from it. Open shells are unrestricted, and so is a singlet where that was found to lower it. The main method is ωB97M-V, whose VV10 term is added after convergence, and B2GP-PLYP is a double hybrid. Each species has the spin that is lowest in ωB97M-V, unless all three other functionals put another lower. PBE0, and r²SCAN more so, tend to spread a hole or an extra electron too widely, which makes such ions too stable. An anion counts only if it holds its electron, in ωB97M-V and at its own structure, since the energy of one that doesn't depends on the basis.", "CCSD(T)": "On BHandHLYP's determinant of the same state, in x2c-QZVPPall with diffuse s to f functions (on H, x2c-TZVPPall with diffuse s and p). The empty orbitals are cut to the natural ones with fillings over about 10⁻⁴, and MP2 adds the rest. The valence is correlated, with the outer core of groups 1 to 12 and the filled d shell of groups 13 and 14. It isn't extrapolated to a complete basis.", "shared_terms": "Every method's value includes the same spin–orbit shift, from two-component X2C with Boettger's screening, in a split-valence basis, with 30% exact and 70% non-collinear Slater exchange, whose spin part is scaled where a transition metal's spin would otherwise change. In tests that scaling itself lowered a state by up to 0.14 eV (2% of an ionisation energy), and which states had it isn't recorded. The shift can also miss much of a degenerate level's lowering, which matters most in small radicals of heavy metals. Adiabatic values and thresholds are for 0 K, with the same unscaled zero-point energies. Vertical ones have none. An affinity is positive where the anion lies below the neutral.", "neutrals_whose_search_was_refined_in_PBE0-D3(BJ)_in_dft": ["NH2"]}, "checks_against_measurements": ["On 24 measured vertical ionisation energies of transition metals' compounds (d⁰ and d¹⁰ halides and oxides, metallocenes and two carbonyls), ωB97M-V is off by a mean of 0.22 eV (2.3%), which passes the limit of 5% that was set beforehand, as do its trends. It had no case like this one, so this counts as unchecked.", "On 23 measured adiabatic ionisation energies of transition metals' compounds (small oxides, carbonyls, Cp compounds and three monofluorides), ωB97M-V is off by a mean of 0.22 eV (2.9%), which passes the limit of 5% that was set beforehand, as do its trends. It had no case like this one, so this counts as unchecked.", "On 36 measured adiabatic electron affinities of transition metals' compounds (mostly oxides and carbonyls, with only two halides), ωB97M-V is off by a mean of 0.20 eV (9.8%), which passes the limit of 12% that was set beforehand, as do its trends. It had no case like this one, so this counts as unchecked.", "On 14 measured vertical detachment energies (two thirds of them of metal halides' closed-shell anions), ωB97M-V is off by a mean of 0.13 eV (2.7%), but that is too few to judge. It gave no value for 1 more. Its mean signed error is -2.0%, and its largest is 0.22 eV. Its differences between related molecules are 17% off, and 5 of the 5 that are clearly not zero have the right sign. The other methods' mean errors are PBE0-D3(BJ) 11.1% on 14, r²SCAN-D4 15.0% on 14, B2GP-PLYP-D3(BJ) 5.4% on 14, CCSD(T) 1.2% on 14.", "On 16 measured thresholds of dissociative ionisation (of halomethanes, three hydrides and three carbonyls), ωB97M-V is off by a mean of 0.25 eV (2.1%), which passes the limit of 3% that was set beforehand, as do its trends. It had no case like this one, so this counts as unchecked.", "Vertical affinities and the other thresholds have no check of their own."], "check_of_the_search": "120 of these molecules, of up to 25 atoms, were drawn at random and calculated again from other starts, with twice the search. Of 63 main-group ones, 59 kept their ionisation energies and adiabatic affinity within 0.05 eV (about 0.5% of an ionisation energy), and in 1 a value changed by over 0.2 eV or only one search found the ion. Of 57 with a transition metal, 54 kept their ionisation energies and adiabatic affinity within 0.05 eV (about 0.5% of an ionisation energy), and in none a value changed by over 0.2 eV or only one search found the ion.", "check_in_a_second_code": "Psi4 1.11 repeated ωB97M-V's single points for 56 small molecules drawn at random, from its own first guess and with no search for the electronic state. Of 99 adiabatic ionisation energies and affinities, 88 agree within 0.02 eV (about 0.2% of an ionisation energy, or 1% of an affinity), and 9 differ by over 0.1 eV. In 8 of those Psi4's total energies are the higher, as they would be if it stopped in a higher state. The median difference is 0.3 meV. ", "doubts": ["Some of these results are doubtful; see the notes after them."], "ionisation": {"vertical_ionisation_energy": {"eV": {"ωB97M-V": 7.23, "PBE0-D3(BJ)": 7.02, "r²SCAN-D4": 6.88, "B2GP-PLYP-D3(BJ)": 7.05, "CCSD(T)": 7.12}, "agreement": "They agree on its sign, and span 0.35 eV (5% of ωB97M-V's).", "of_which_eV": {"spin–orbit": 0.05}}, "adiabatic_ionisation_energy": {"eV": {"ωB97M-V": 7.17, "PBE0-D3(BJ)": 6.97, "r²SCAN-D4": 6.85, "B2GP-PLYP-D3(BJ)": 7.04, "CCSD(T)": 7.12}, "agreement": "They agree on its sign, and span 0.32 eV (4% of ωB97M-V's).", "of_which_eV": {"zero-point": 0.03, "spin–orbit": 0.04}}, "the_ion's_relaxation_from_the_neutral's_structure_in_ωB97M-V_eV": -0.08, "the_orbital_that_is_emptied_in_ωB97M-V": {"percent_on": {"W 5d": 65, "W 6s": 32}, "rms_radius_Å": 1.5, "without_that_electron_it_is_a": "doublet"}}, "attachment": {"adiabatic_electron_affinity": {"eV": {"ωB97M-V": 0.52, "PBE0-D3(BJ)": 0.53, "r²SCAN-D4": 0.48, "B2GP-PLYP-D3(BJ)": 0.5, "CCSD(T)": 0.6}, "agreement": "They agree on its sign, and span 0.12 eV (23% of ωB97M-V's).", "of_which_eV": {"zero-point": 0.1, "spin–orbit": -0.03}}, "anion's_vertical_detachment_energy": {"eV": {"ωB97M-V": 1.21, "PBE0-D3(BJ)": 1.08, "r²SCAN-D4": 1.09, "B2GP-PLYP-D3(BJ)": 1.24, "CCSD(T)": 1.29}, "agreement": "They agree on its sign, and span 0.21 eV (17% of ωB97M-V's).", "of_which_eV": {"spin–orbit": 0.0}}, "the_extra_electron's_orbital_in_the_relaxed_anion_in_ωB97M-V": {"percent_on": {"W 5d": 57, "W 6s": 37}, "rms_radius_Å": 1.9, "without_that_electron_it_is_a": "triplet"}, "notes": ["At the neutral's structure, WO(NH2)2⁻ isn't bound in these calculations, so no vertical affinity is given.", "With its dipole of 3.8 D in ωB97M-V, the neutral may hold an electron very weakly at its own structure, farther out than these bases reach."]}, "breaking": {"a_threshold_is": "The least energy that an electron has to bring, for two parts at rest in their lowest forms. An ion can appear later than that, since no barrier or rate of breaking is calculated, and attachment happens only at the molecule's resonances, which aren't calculated either. A negative threshold means that the step gives out energy. To break a bond into neutrals or an ion pair, an electron usually has to excite the molecule first, which can take several eV more than the energy given. Only the breaks that are listed were calculated, and another, such as one within a ligand or the loss of H2 or HX, may need less.", "breaks": [{"parts": [{"species": "W(NH2)2", "name": "diamidotungsten", "spins": {"W(NH2)2": "quintet", "W(NH2)2⁺": "quartet", "W(NH2)2⁻": "quartet"}, "in_ωB97M-V_eV": {"adiabatic ionisation energy": 6.47, "adiabatic electron affinity": 0.83}}, {"species": "O", "name": "oxygen atom", "spins": {"O": "triplet", "O⁺": "quartet", "O⁻": "doublet"}, "in_ωB97M-V_eV": {"adiabatic ionisation energy": 13.79, "adiabatic electron affinity": 1.47}}], "thresholds": [{"bond dissociation energy at 0 K": "WO(NH2)2 → W(NH2)2 + O", "eV": {"ωB97M-V": 8.0, "PBE0-D3(BJ)": 7.73, "r²SCAN-D4": 8.1, "B2GP-PLYP-D3(BJ)": 8.3, "CCSD(T)": 8.1}, "agreement": "They agree on its sign, and span 0.57 eV (7% of ωB97M-V's).", "of_which_eV": {"zero-point": -0.11, "spin–orbit": 0.09}}, {"dissociative ionisation": "e⁻ + WO(NH2)2 → W(NH2)2⁺ + O + 2 e⁻", "eV": {"ωB97M-V": 14.47, "PBE0-D3(BJ)": 14.2, "r²SCAN-D4": 14.48, "B2GP-PLYP-D3(BJ)": 14.71, "CCSD(T)": 14.64}, "agreement": "They agree on its sign, and span 0.51 eV (4% of ωB97M-V's).", "of_which_eV": {"zero-point": -0.11, "spin–orbit": 0.04}, "dissociation_energy_of_WO(NH2)2⁺_into_these_in_ωB97M-V_eV": 7.3}, {"dissociative ionisation": "e⁻ + WO(NH2)2 → W(NH2)2 + O⁺ + 2 e⁻", "eV": {"ωB97M-V": 21.79, "PBE0-D3(BJ)": 21.56, "r²SCAN-D4": 21.79, "B2GP-PLYP-D3(BJ)": 21.95, "CCSD(T)": 21.6}, "agreement": "They agree on its sign, and span 0.39 eV (2% of ωB97M-V's).", "of_which_eV": {"zero-point": -0.11, "spin–orbit": 0.09}, "dissociation_energy_of_WO(NH2)2⁺_into_these_in_ωB97M-V_eV": 14.61}, {"dissociative attachment": "e⁻ + WO(NH2)2 → W(NH2)2⁻ + O", "eV": {"ωB97M-V": 7.17, "PBE0-D3(BJ)": 7.19, "r²SCAN-D4": 7.64, "B2GP-PLYP-D3(BJ)": 7.57, "CCSD(T)": 7.25}, "agreement": "They agree on its sign, and span 0.47 eV (7% of ωB97M-V's).", "of_which_eV": {"zero-point": -0.16, "spin–orbit": 0.1}, "dissociation_energy_of_WO(NH2)2⁻_into_these_in_ωB97M-V_eV": 7.7}, {"dissociative attachment": "e⁻ + WO(NH2)2 → W(NH2)2 + O⁻", "eV": {"ωB97M-V": 6.53, "PBE0-D3(BJ)": 6.36, "r²SCAN-D4": 6.61, "B2GP-PLYP-D3(BJ)": 6.93, "CCSD(T)": 6.7}, "agreement": "They agree on its sign, and span 0.57 eV (9% of ωB97M-V's).", "of_which_eV": {"zero-point": -0.11, "spin–orbit": 0.08}, "dissociation_energy_of_WO(NH2)2⁻_into_these_in_ωB97M-V_eV": 7.05}, {"ion pair": "e⁻ + WO(NH2)2 → W(NH2)2⁺ + O⁻ + e⁻", "eV": {"ωB97M-V": 13.0, "PBE0-D3(BJ)": 12.83, "r²SCAN-D4": 12.99, "B2GP-PLYP-D3(BJ)": 13.34, "CCSD(T)": 13.24}, "agreement": "They agree on its sign, and span 0.51 eV (4% of ωB97M-V's).", "of_which_eV": {"zero-point": -0.11, "spin–orbit": 0.04}}]}, {"parts": [{"species": "WO(NH2)", "name": "amidooxotungsten", "spins": {"WO(NH2)": "quartet", "WO(NH2)⁺": "triplet", "WO(NH2)⁻": "triplet"}, "in_ωB97M-V_eV": {"adiabatic ionisation energy": 7.7, "adiabatic electron affinity": 1.34}}, {"species": "NH2", "name": "amino radical", "spins": {"NH2": "doublet", "NH2⁺": "triplet", "NH2⁻": "singlet"}, "in_ωB97M-V_eV": {"adiabatic ionisation energy": 11.11, "adiabatic electron affinity": 0.67}}], "thresholds": [{"bond dissociation energy at 0 K": "WO(NH2)2 → WO(NH2) + NH2", "eV": {"ωB97M-V": 4.66, "PBE0-D3(BJ)": 4.43, "r²SCAN-D4": 4.42, "B2GP-PLYP-D3(BJ)": 4.73, "CCSD(T)": 4.62}, "agreement": "They agree on its sign, and span 0.31 eV (7% of ωB97M-V's).", "of_which_eV": {"zero-point": -0.2, "spin–orbit": 0.04}}, {"dissociative ionisation": "e⁻ + WO(NH2)2 → WO(NH2)⁺ + NH2 + 2 e⁻", "eV": {"ωB97M-V": 12.36, "PBE0-D3(BJ)": 12.1, "r²SCAN-D4": 12.02, "B2GP-PLYP-D3(BJ)": 12.27, "CCSD(T)": 12.3}, "agreement": "They agree on its sign, and span 0.34 eV (3% of ωB97M-V's).", "of_which_eV": {"zero-point": -0.18, "spin–orbit": 0.02}, "dissociation_energy_of_WO(NH2)2⁺_into_these_in_ωB97M-V_eV": 5.19}, {"dissociative ionisation": "e⁻ + WO(NH2)2 → WO(NH2) + NH2⁺ + 2 e⁻", "eV": {"ωB97M-V": 15.76, "PBE0-D3(BJ)": 15.52, "r²SCAN-D4": 15.51, "B2GP-PLYP-D3(BJ)": 15.81, "CCSD(T)": 15.75}, "agreement": "They agree on its sign, and span 0.30 eV (2% of ωB97M-V's).", "of_which_eV": {"zero-point": -0.27, "spin–orbit": 0.04}, "dissociation_energy_of_WO(NH2)2⁺_into_these_in_ωB97M-V_eV": 8.59}, {"dissociative attachment": "e⁻ + WO(NH2)2 → WO(NH2)⁻ + NH2", "eV": {"ωB97M-V": 3.32, "PBE0-D3(BJ)": 3.35, "r²SCAN-D4": 3.46, "B2GP-PLYP-D3(BJ)": 3.49, "CCSD(T)": 3.31}, "agreement": "They agree on its sign, and span 0.18 eV (5% of ωB97M-V's).", "of_which_eV": {"zero-point": -0.25, "spin–orbit": 0.02}, "dissociation_energy_of_WO(NH2)2⁻_into_these_in_ωB97M-V_eV": 3.84}, {"dissociative attachment": "e⁻ + WO(NH2)2 → WO(NH2) + NH2⁻", "eV": {"ωB97M-V": 3.99, "PBE0-D3(BJ)": 3.89, "r²SCAN-D4": 3.89, "B2GP-PLYP-D3(BJ)": 4.08, "CCSD(T)": 3.9}, "agreement": "They agree on its sign, and span 0.19 eV (5% of ωB97M-V's).", "of_which_eV": {"zero-point": -0.21, "spin–orbit": 0.04}, "dissociation_energy_of_WO(NH2)2⁻_into_these_in_ωB97M-V_eV": 4.51}, {"ion pair": "e⁻ + WO(NH2)2 → WO(NH2)⁺ + NH2⁻ + e⁻", "eV": {"ωB97M-V": 11.69, "PBE0-D3(BJ)": 11.56, "r²SCAN-D4": 11.49, "B2GP-PLYP-D3(BJ)": 11.63, "CCSD(T)": 11.57}, "agreement": "They agree on its sign, and span 0.20 eV (2% of ωB97M-V's).", "of_which_eV": {"zero-point": -0.19, "spin–orbit": 0.02}}]}], "notes": ["In ωB97M-V the lowest dissociative ionisation here is e⁻ + WO(NH2)2 → WO(NH2)⁺ + NH2 + 2 e⁻, at 12.36 eV. It's the lowest in the other methods too.", "In ωB97M-V the lowest dissociative attachment here is e⁻ + WO(NH2)2 → WO(NH2)⁻ + NH2, at 3.32 eV. It's the lowest in the other methods too."]}, "structures": [{"species": "WO(NH2)2", "spin": "singlet", "spins_relaxed": ["singlet", "triplet"], "starts_relaxed": {"by the learned potential": 66, "by DFT": 10}, "in_ωB97X-D3(BJ)": {"parts": [{"part": "W", "count": 1, "Hirshfeld_charge_e": 0.43}, {"part": "O", "count": 1, "distances_Å": {"W–O": 1.679}, "Hirshfeld_charge_e": -0.34}, {"part": "NH2", "count": 2, "distances_Å": {"W–N": 1.93}, "Hirshfeld_charge_e": -0.04}], "angles_degrees": {"N–W–N": [131], "N–W–O": [115]}, "zero_point_energy_eV": 1.471, "harmonic_wavenumbers_cm⁻¹": "160 170 242 364 389 540 548 553 588 724 728 1084 1560 1562 3583 3586 3676 3676", "atoms_Å": "W 0.000 0.000 0.000; O -0.765 -0.558 -1.386; N 1.630 -0.931 0.446; H 2.245 -0.763 1.229; H 1.983 -1.693 -0.118; N -0.900 1.465 0.878; H -0.620 1.949 1.717; H -1.762 1.856 0.520"}}, {"species": "WO(NH2)2⁺", "spin": "doublet", "⟨S²⟩_in_ωB97M-V": 0.76, "starts_relaxed": {"by the learned potential": 26, "by DFT": 7}, "in_ωB97X-D3(BJ)": {"parts": [{"part": "W", "count": 1, "Hirshfeld_charge_e": 0.96, "Hirshfeld_spin": 1.03}, {"part": "O", "count": 1, "distances_Å": {"W–O": 1.662}, "Hirshfeld_charge_e": -0.22, "Hirshfeld_spin": -0.01}, {"part": "NH2", "count": 2, "distances_Å": {"W–N": 1.899}, "Hirshfeld_charge_e": 0.13, "Hirshfeld_spin": -0.01}], "angles_degrees": {"N–W–N": [129], "N–W–O": [116]}, "zero_point_energy_eV": 1.504, "harmonic_wavenumbers_cm⁻¹": "60 187 253 480 508 598 651 728 736 781 791 1126 1564 1569 3511 3518 3598 3599", "atoms_Å": "W 0.000 0.000 0.000; O -0.771 -0.553 -1.364; N 1.618 -0.890 0.444; H 2.229 -0.682 1.230; H 2.003 -1.659 -0.099; N -0.849 1.446 0.892; H -0.522 1.916 1.732; H -1.719 1.868 0.576"}}, {"species": "WO(NH2)2⁻", "spin": "doublet", "⟨S²⟩_in_ωB97M-V": 0.76, "spins_relaxed": ["doublet", "quartet"], "starts_relaxed": {"by the learned potential": 52, "by DFT": 10}, "in_ωB97X-D3(BJ)": {"parts": [{"part": "W", "count": 1, "Hirshfeld_charge_e": 0.07, "Hirshfeld_spin": 0.93}, {"part": "O", "count": 1, "distances_Å": {"W–O": 1.721}, "Hirshfeld_charge_e": -0.48, "Hirshfeld_spin": -0.02}, {"part": "NH2", "count": 2, "distances_Å": {"W–N": 2.012}, "Hirshfeld_charge_e": -0.3, "Hirshfeld_spin": 0.04}], "angles_degrees": {"N–W–N": [121], "N–W–O": [119, 120]}, "zero_point_energy_eV": 1.367, "harmonic_wavenumbers_cm⁻¹": "104 127 172 196 225 246 274 530 566 596 610 982 1520 1524 3549 3551 3634 3637", "atoms_Å": "W 0.000 0.000 0.000; O -0.910 -0.628 -1.318; N 1.667 -0.952 0.600; H 1.657 -1.771 1.193; H 2.560 -0.858 0.136; N -0.619 1.679 0.918; H -0.460 2.605 0.545; H -1.355 1.694 1.610"}}], "notes_on_the_results": {"doubts": ["CCSD(T) is unsure, since its triples move it by 0.78 eV for e⁻ + WO(NH2)2 → W(NH2)2 + O⁺ + 2 e⁻ (and over 0.6 eV for 2 more thresholds).", "The methods disagree on the spin of W(NH2)2: the triplet is lower in ωB97M-V, by up to 0.04 eV. The relaxed W(NH2)2 is taken as the quintet in every method.", "The singlet of WO(NH2)⁺ lies too close to its triplet to be sure of its spin.", "The methods disagree on the spin of WO(NH2)⁻: the singlet is lower in r²SCAN-D4, by up to 0.02 eV. The relaxed WO(NH2)⁻ is taken as the triplet in every method."]}, "run_times": ["search over shapes, conformers and spins, with the learned potential OrbMol-v2, 3 runs (5 to 8 atoms): 15 to 46 s each on 4 vCPUs (AMD EPYC).", "ωB97X-D3(BJ) relaxations of a neutral species, with its vibrations, and its single points in four functionals and with spin–orbit coupling, and its ions at that structure, its Hartree–Fock orbitals and its dipole in small fields, in PySCF, 5 runs (1 to 8 atoms): 36 to 1,356 s each on 4 vCPUs (AMD EPYC).", "CCSD(T) in a quadruple-zeta basis, in PySCF, 5 runs (8 atoms): 142 to 853 s each on 16 vCPUs (AMD EPYC, Intel Xeon).", "search over the ions' shapes, conformers and spins, with the learned potential OrbMol-v2, 4 runs (3 to 8 atoms): 16 to 58 s each on 4 vCPUs (AMD EPYC).", "ωB97X-D3(BJ) relaxations of a cation, with its vibrations, and its single points in four functionals and with spin–orbit coupling, in PySCF, 5 runs (1 to 8 atoms): 7 to 809 s each on 4 vCPUs (AMD EPYC, Intel Xeon).", "ωB97X-D3(BJ) relaxations of an anion, with its vibrations, and its single points in four functionals and with spin–orbit coupling, in PySCF, 5 runs (1 to 8 atoms): 10 to 1,153 s each on 4 vCPUs (AMD EPYC, Intel Xeon).", "CCSD(T) in a quadruple-zeta basis, in PySCF, 12 runs (5 to 7 atoms): 170 to 701 s each on 8 vCPUs (AMD EPYC).", "CCSD(T) in a quadruple-zeta basis, in PySCF, 6 runs (1 to 3 atoms): 5 to 10 s each on 4 vCPUs (AMD EPYC).", "a repeat of a neutral's Hartree–Fock orbitals, in PySCF (8 atoms): 12 s on 16 vCPUs (AMD EPYC)."]}